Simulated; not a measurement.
{"formula": "KOs2O6", "space_group": "Fd-3m", "property": "sound speeds, the Debye temperature, and rough estimates of the thermal conductivity", "method": {"name": "Christoffel's equation for sound, starting from the crystal as relaxed in optB86b-vdW", "program": "VASP 6.6.1", "run_in": "optB86b-vdW", "by_quantity": ["Debye temperature, longitudinal speed of sound, transverse speed of sound: optB86b-vdW, from the elastic constants"], "in_general": "The elastic constants, from strained cells in the ground state's own method, give the speeds and the Debye temperature. Cahill's model gives the conductivity of a glass, and Slack's formula a rough one for the crystal, with no scattering calculated and the anharmonicity guessed from Poisson's ratio. In our test on 51 measured crystals, with r²SCAN's elastic constants, Slack's was typically off by a factor of 2.6, either way. The ground state's own program gives the stresses. Our own scripts fit the elastic constants to them, and apply the published formulas."}, "values": {"longitudinal_sound_speed_of_a_polycrystal_in_km/s": 6.06, "shear_sound_speed_of_a_polycrystal_in_km/s": 3.52, "Debye_mean_of_the_sound_speeds_in_km/s": 3.9, "highest_sound_speed_in_any_direction_in_km/s": 6.26, "lowest_sound_speed_in_any_direction_in_km/s": 3.18, "acoustic_impedance_of_a_polycrystal_in_MRayl": 39.9, "Debye_temperature_from_the_elastic_constants_in_K": 476, "least_lattice_thermal_conductivity_at_300_K_by_Cahill's_model_in_W/(m_K)": 1.06, "lattice_thermal_conductivity_at_300_K_by_Slack's_formula_in_W/(m_K)": null}, "structure": {"origin_choice": 2, "cell": {"a": 10.133}, "sites": [["K", "8a", 0.125, 0.125, 0.125], ["Os", "16d", 0.5, 0.5, 0.5], ["O", "48f", 0.4337, 0.125, 0.125]], "relaxed_in": "optB86b-vdW", "starting_structure": "a measured one from the Crystallography Open Database"}, "notes_on_the_results": {"notes": ["Sound, from the elastic constants by VASP's optB86b-vdW: in a polycrystal 6.06 km/s lengthwise and 3.52 in shear, from a bulk modulus of 133 GPa, a shear modulus of 81.6 GPa and a density of 6.58 g/cm³. Its acoustic impedance is 39.9 MRayl.", "The three waves' speeds in km/s are 5.81, 3.77 and 3.77 along a. Over all directions they range from 3.18 to 6.26.", "Debye temperature: 476 K, from a mean speed of 3.90 km/s, which is over the single crystal's directions and weights the slowest waves most.", "Cahill's model gives 1.06 W/(m K) at 300 K for the conductivity that its lattice would have as a glass, which is roughly the least that it could have.", "In optB86b-vdW it is a metal, whose electrons carry and scatter heat, so Slack's estimate is left out."]}, "run_times": {"this_calculation": ["The learned potential PET-OMat, finite-difference Hessian to precondition DFT's relaxation, 2 runs (18 atoms): 11 s each on 4 vCPUs (AMD EPYC).", "VASP, optB86b-vdW relaxation in a fixed cell for the elastic constants, 2 runs (18 atoms, 8×8×8 k-mesh, 5 steps): 15 to 21 min each on 32 vCPUs (AMD EPYC).", "Together these used 19 vCPU-hours."]}}